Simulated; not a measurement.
{"formula": "TaNb2W5", "space_group": "I4/mmm", "property": "Bader charges", "method": {"name": "r²SCAN, with Bader's analysis of the density", "program": "our DFT code", "known_error": "In our tests on over 100 crystals, our DFT code's and VASP's mean charges of an element differed by 0.01 e in the median, and by about 0.3 e at most, in perchlorates, where our DFT code's match a calculation with all the electrons."}, "notes": ["Sites are numbered by element in the order of the structure's list, and are given only where an element's atoms differ by 0.05 e or more.", "A Bader charge is not an oxidation state: in a salt it's usually smaller, and in an alloy it also counts how the atoms share the space.", "Our own script averages the atoms' charges, and gives any maximum of the density on a bond between two like atoms of a non-metal or metalloid to those atoms.", "Electrons between the atoms, as in an electride, count as an atom's unless the density has a maximum there.", "The values leave out spin–orbit coupling."], "structure": {"cell": {"a": 4.541, "c": 12.842}, "sites": [["Ta", "2a", 0, 0, 0], ["Nb", "4e", 0, 0, 0.2493], ["W", "2b", 0, 0, 0.5], ["W", "8g", 0, 0.5, 0.1237]], "relaxed_in": "r²SCAN", "starting_structure": "a calculated one from the Alexandria database"}, "values": {"mean_charges_e": {"Ta": 0.74, "Nb": 0.71, "W": -0.43}, "charges_of_unlike_sites_e": {"W1": -0.13, "W2": -0.51}, "mean_basin_volumes_Å3": {"Ta": 14.3, "Nb": 14.1, "W": 18.0}}, "ground_state": {"method": "r²SCAN", "program": "our DFT code", "energy_above_hull_meV_per_atom": 18, "magnetic_order": "none"}, "run_times": {"this_property": ["Our DFT code, r²SCAN single point with Bader charges (8 atoms, 800 k-points): 42 s on 4 vCPUs (AMD EPYC)."]}}